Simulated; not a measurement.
{"formula": "BeCl2", "space_group": "Ibam", "property": "relaxed structure and ground state", "method": {"name": "rev-vdW-DF2", "program": "VASP 6.6.1", "in_general": "The crystal is relaxed with density functional theory in VASP, a plane-wave PAW code, using rev-vdW-DF2, a nonlocal van der Waals functional, with spin. DFT starts from a learned potential's guess (PET-MAD or PET-OMat) where that lies near the starting structure, and from the starting structure too where the guess goes far. A few collinear magnetic orders are tried wherever a moment survives, and the relaxation keeps the starting symmetry unless such an order lowers it. All this is at 0 K, for perfectly ordered crystals, without zero-point energy, spin–orbit coupling or a Hubbard U. VASP gives the energies, forces and stresses, and our own optimiser moves the atoms and the cell, with the stress corrected for the finite cutoff."}, "values": {"volume_Å3_per_atom": 21.88, "density_g_per_cm3": 2.02, "formation_energy_eV_per_atom": -1.582, "band_gap_eV": 6.35, "least_direct_gap_eV": 6.59, "magnetic_order": "none"}, "structure": {"cell": {"a": 5.164, "b": 9.735, "c": 5.224}, "sites": [["Be", "4a", 0, 0, 0.25], ["Cl", "8j", 0.213, 0.1134, 0]], "relaxed_in": "rev-vdW-DF2", "starting_structure": "a measured one from the Crystallography Open Database", "before_relaxation": {"space_group": "Ibam", "cell": {"a": 5.285, "b": 9.807, "c": 5.227}, "sites": [["Be", "4a", 0, 0, 0.25], ["Cl", "8j", 0.207, 0.1117, 0]]}}, "measured": ["Measured at an unlisted temperature: a = 5.285 Å, b = 9.807 Å and c = 5.227 Å (Zhurnal Neorganicheskoi Khimii 45, 1619, 2000; COD 1526848). The relaxed volume is 3.1% smaller. In the measured cell, the relaxed fractional coordinates put every atom within 0.04 Å of its measured place."], "notes_on_the_results": {"notes": ["Relaxed BeCl₂: space group Ibam, 6 atoms in the primitive cell, 21.88 Å³ per atom, 2.02 g/cm³", "Neighbours: Be has 4 Cl at 2.03 Å [BeCl₄ tetrahedron, angles 100 to 114°]. Cl has 2 Be at 2.03 Å (80° apart). The shortest Be–Be distance is 2.61 Å.", "The strongest bonds, judged by their lengths, form chains, and the shortest contact between those is Cl–Cl at 3.70 Å.", "Formation energy: −1.582 eV per atom, from hcp Be (space group P6_3/mmc) and Cl₂ molecules.", "Magnetism: no moments survive from a start with parallel spins.", "Band gap (rev-vdW-DF2): 6.35 eV, indirect, from a point near k = (0.53, 0, 0) to Γ. The least direct gap is 6.59 eV, at Γ. Here k is in the reciprocal axes of the conventional cell."]}, "run_times": {"this_calculation": ["VASP, rev-vdW-DF2 single point (6 atoms, 32 k-points, spin-polarised, light settings): 15 s on 16 vCPUs (AMD EPYC).", "The learned potential PET-OMat, finite-difference Hessian to precondition DFT's relaxation, 2 runs (6 atoms): 9 to 10 s each on 4 vCPUs (Intel Xeon).", "VASP, rev-vdW-DF2 relaxation, 2 runs (6 atoms): 65 s (144 k-points, 3 steps) and 1.7 min (32 k-points, 5 steps) on 16 vCPUs.", "VASP, rev-vdW-DF2 single point with band energies (6 atoms, 72 k-points, bands at 107 k-points): 32 s on 16 vCPUs (AMD EPYC).", "Together these used 58 vCPU-minutes."]}}